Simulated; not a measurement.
{"formula": "IrSbP", "space_group": "P2_1/c", "property": "point defect", "of": {"defect": "Ir vacancy"}, "method": {"name": "HSE06 supercell at one k-point, with the atoms held where r²SCAN left them after a search in PBEsol, and corrected for its size", "program": "VASP 6.6.1, with our DFT code for the band gap and the permittivities, and pydefect 0.10.1 for the correction"}, "notes": ["Charges from +3 to −3 were calculated, in a supercell of 72 atoms whose images lie 11.7 Å apart. There, at one mean-value k-point, away from Γ, VASP relaxed 18 defect structures with PBEsol, and then, with r²SCAN, the best at each charge that the defect held. A relaxation stops, often at its first step in the second functional, once it is predicted to gain under 4 meV more in the first or 8 meV in the second, and that gain is counted. One that runs out of steps may have up to 50 meV left. The size correction (after Kumagai and Oba) uses a static permittivity of 24 to 25 by axis.", "Each charge's spin was chosen at a k-point that splits degenerate levels, and in PBEsol unless another came close there, so a higher one may be the true one."], "caution": "Some of these results are doubtful; see the notes after them.", "structure": {"cell": {"a": 6.246, "b": 6.19, "c": 6.265, "beta": 112.44}, "sites": [["Ir", "4e", 0.2058, 0.0168, 0.2018], ["Sb", "4e", 0.3434, 0.623, 0.1372], ["P", "4e", 0.1487, 0.136, 0.8254]], "relaxed_in": "r²SCAN", "starting_structure": "a calculated one from the Alexandria database"}, "values": {"host_band_gap_eV": 1.46, "stable_charges": [0, -1, -2], "further_charges_may_be_stable": true, "transition_levels": [{"charges": "0/-1", "above_valence_band_eV": 0.7, "below_conduction_band_eV": 0.76}, {"charges": "-1/-2", "above_valence_band_eV": 0.86, "below_conduction_band_eV": 0.6}]}, "ground_state": {"method": "r²SCAN", "program": "our DFT code", "energy_above_hull_meV_per_atom": 0, "magnetic_order": "none"}, "notes_on_the_results": {"notes": ["VASP then ran HSE06 on three of the defect's structures and on the perfect cell, with the atoms held. Those are the states that were stable in r²SCAN or might become so, and the hybrid hasn't tested any other charge. The valence-band top is the perfect cell's highest level, moved by r²SCAN's step from its k-point to the true top, and the gap of 1.5 eV is HSE06's by our DFT code. These values leave out spin–orbit coupling, which narrows the ground state's gap by 0.05 eV.", "As the Fermi level rises through the gap, the defect's charge goes from 0 to −1, then −2. (0/−1) lies 0.70 eV above the valence-band top and 0.76 eV below the conduction-band bottom. (−1/−2) lies 0.86 eV above the valence-band top and 0.60 eV below the conduction-band bottom. No positive state was found to be stable in the gap.", "Counting from the valence-band top, the study from r²SCAN's energies, in the same gap, has (0/−1) at 0.77 eV; (−1/−2) at 0.95 eV.", "At a charge of 0, with one unpaired electron, its 3 nearest P (at first 2.36 Å away) move by under 0.05 Å on average, its 3 nearest Sb (at first 2.67 Å away) move about 0.1 Å inwards, and its nearest Ir (at first 2.84 Å away) moves by under 0.05 Å on average. At a charge of −1, with two unpaired electrons and 35% of the atoms' spin on one P and two Sb, its 3 nearest P (at first 2.36 Å away) move about 0.05 Å inwards, its 3 nearest Sb (at first 2.67 Å away) move about 0.1 Å inwards, and its nearest Ir (at first 2.84 Å away) moves by under 0.05 Å on average. At a charge of −2, with one unpaired electron, its 3 nearest P (at first 2.36 Å away) move about 0.05 Å inwards, its 3 nearest Sb (at first 2.67 Å away) move about 0.1 Å inwards, and its nearest Ir (at first 2.84 Å away) moves about 0.05 Å inwards.", "The study in r²SCAN has these doubts, which the hybrid hasn't tested. Two or more of the vacancy's holes can bond the anions around it in many ways, and the search began from few of those. In our tests on cations' vacancies a wider one lowered some states by over 1 eV, and changed the stable charges of 25 of 38, mostly by adding a positive one low in the gap. So at the charges that hold that many holes the energy may be too high, and a stable charge or a level may be missing or wrong.", "In r²SCAN another spin lay about as low at a charge of −1. The hybrid wasn't run with that spin, so such a charge may be more stable than it seems here.", "The charge −1 is stable by only 0.08 eV, which is within this method's error, so it may not be stable at all.", "The remaining notes are on the crystal's structure and ground state.", "Without spin–orbit coupling, a narrow gap in r²SCAN of a compound of Sb, Te, Hg or Tl can be too wide as well as too narrow."], "on_the_method": {"known_error": "This sort of defect wasn't checked systematically, but donors' levels deeper than 0.1 eV were 0.3 eV from measured ones on average, and anion vacancies' 0.5 eV."}}, "run_times": {"this_property": ["Our DFT code, r²SCAN single point (12 atoms, 48 k-points): 11 s on 4 vCPUs (Intel Xeon).", "Our DFT code, HSE06 single point with band energies (12 atoms, 72 k-points, bands at 7 k-points): 3.3 min on 16 vCPUs (AMD EPYC).", "Our DFT code, r²SCAN single point with band energies (12 atoms, 96 k-points, bands at 4 k-points): 18 s on 4 vCPUs (AMD EPYC).", "Our DFT code, r²SCAN DFPT Γ-point phonons, permittivity and Born charges with their ground state (12 atoms, 5×5×5 k-mesh, further k-points of its own for the field's response): 1.9 min on 16 vCPUs (AMD EPYC).", "pydefect, finite-size charge corrections, 24 runs: 2 to 3 s each on 4 vCPUs (AMD EPYC), summing to 55 s.", "Its runs, timed or not, include those on the perfect crystal, and the semilocal search for the defect's structures."]}}